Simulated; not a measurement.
{"formula": "Nb3V8Pt", "space_group": "R3m", "property": "electric field gradients and quadrupole couplings", "method": {"name": "r²SCAN", "program": "dft", "known_error": "These runs use's own PAW data, which differ from the ground state's."}, "notes": ["The gradients are for atoms at rest. Vzz is the tensor's principal value of largest size. A coupling is the size of eQVzz/h, for the isotope's tabulated quadrupole moment Q (Stone, IAEA, INDC(NDS)-0833, 2021). A site's number counts its element's sites in the structure's order.", "Spin–orbit coupling is left out, which can move the gradients at and beside Pt. In our tests it moved some heavy elements' by next to nothing, and Bi's in Bi₂Se₃ by over half.", "We haven't compared a gradient at Pt with measurement, so the known error doesn't cover it."], "structure": {"cell": {"a": 5.021, "c": 24.265}, "sites": [["Nb", "3a", 0, 0, 0], ["Nb", "3a", 0, 0, 0.1242], ["Nb", "3a", 0, 0, 0.4987], ["V", "3a", 0, 0, 0.312], ["V", "3a", 0, 0, 0.8127], ["V", "9b", 0.1657, 0.8343, 0.3939], ["V", "9b", 0.1667, 0.8333, 0.8966], ["Pt", "3a", 0, 0, 0.623]], "relaxed_in": "r²SCAN", "starting_structure": "a calculated one from the Alexandria database"}, "values": {"sites": {"Nb1": {"Vzz_1e21_V_per_m2": -1.28, "asymmetry": 0.0, "isotope": "93Nb", "quadrupole_coupling_size_MHz": 9.9, "highest_NQR_line_MHz": 1.65}, "Nb2": {"Vzz_1e21_V_per_m2": 0.64, "asymmetry": 0.0, "isotope": "93Nb", "quadrupole_coupling_size_MHz": 4.97, "highest_NQR_line_MHz": 0.828}, "Nb3": {"Vzz_1e21_V_per_m2": 1.28, "asymmetry": 0.0, "isotope": "93Nb", "quadrupole_coupling_size_MHz": 9.93, "highest_NQR_line_MHz": 1.65}, "V1": {"Vzz_1e21_V_per_m2": null}, "V2": {"Vzz_1e21_V_per_m2": 1.37, "asymmetry": 0.0, "isotope": "51V", "quadrupole_coupling_size_MHz": 1.73, "highest_NQR_line_MHz": 0.37}, "V3": {"Vzz_1e21_V_per_m2": -1.77, "asymmetry": 0.73, "isotope": "51V", "quadrupole_coupling_size_MHz": 2.23, "highest_NQR_line_MHz": 0.45}, "V4": {"Vzz_1e21_V_per_m2": -1.29, "asymmetry": 0.69, "isotope": "51V", "quadrupole_coupling_size_MHz": 1.62, "highest_NQR_line_MHz": 0.33}, "Pt": {"Vzz_1e21_V_per_m2": 3.24, "asymmetry": 0.0, "Vzz_axis": "along c (towards a neighbouring Nb)"}}}, "ground_state": {"method": "r²SCAN", "program": "dft", "energy_above_hull_meV_per_atom": 92, "magnetic_order": "none"}, "notes_on_the_results": {"notes": ["In 10²¹ V/m², Vzz comes out as −0.34 (asymmetry 0.00) at V1. That isn't given as a value, since it changes much with the k-points.", "By Löwdin's projections in the DFT code, Pt's d orbitals hold 8.81 electrons, and dxy + dx²−y² − (dxz + dyz)/2 − dz² is +0.04, with z along the axis of Vzz. These counts move charge from anions to cations, so they compare only between sites with like neighbours, and to about 0.03 electron. A positive imbalance makes Vzz more positive, but uneven p orbitals, which aren't counted, often outweigh it.", "The gradient at Pt is what is left of large parts that cancel.", "At Nb1, Nb2, Nb3, V2, V3 and V4, a coarser mesh of k-points may change the gradient by up to a quarter, or by 0.04 × 10²¹ V/m² where it is small."]}, "run_times": {"this_property": ["r²SCAN single point with electric field gradients (12 atoms, 1,323 k-points): 97 s on 4 vCPUs (Intel Xeon).", "r²SCAN single point with electric field gradients on a coarser k-mesh as a check (12 atoms, 500 k-points): 59 s on 4 vCPUs (Intel Xeon).", "r²SCAN single point (12 atoms, 500 k-points): 77 s on 4 vCPUs (Intel Xeon).", "Together these used 16 vCPU-minutes."]}}